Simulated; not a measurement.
{"molecule": "Sn(hmds)", "what": "The cross section and rate for the ionisation of (bis(trimethylsilyl)amido)tin by electrons, with its polarisability, in the gas", "formula": "C6H18NSi2Sn", "ligands": {"hmds": "bis(trimethylsilyl)amido"}, "about": "Each species is calculated as one molecule in vacuum, in its lowest form found. Molecules are chosen to fill series, and some have never been made.", "series": ["The ions of M(hmds), in the gas", "The ions of SnX, in the gas"], "method": {"structure": "The lowest form found of the neutral, a doublet, from starts that the learned potential OrbMol-v2 proposed. It was relaxed in ωB97X-D3(BJ), in PySCF.", "cross_section": "The binary-encounter-Bethe (BEB) model of Kim and Rudd (Phys. Rev. A 50, 3954), a formula with no fitted constant, on the binding and kinetic energies of Hartree–Fock orbitals from PySCF 2.15.1. Those are in def2-TZVP. The level with the largest share (92%) of the orbital that ωB97X-D3(BJ)'s ion lacks is moved to ωB97M-V's vertical ionisation energy, as is any that lies above that, and the others keep Hartree–Fock's energies, which are often too deep. The rates depend strongly on those levels, so they're rougher than the peak. It's the total over all the ions that a collision gives, but leaves out excitation followed by autoionisation. Orbitals of like energies are listed together. Atoms beyond Ne have that basis uncontracted, and SBKJC core potentials, after Huo and Kim (Chem. Phys. Lett. 319, 576). Ionisation from those cores is left out.", "on_G₀W₀'s_levels": "The same sum, on ωB97X-D3(BJ)'s orbitals in that basis, with their binding energies from PySCF's G₀W₀ (density-fitted, by analytic continuation), and with no level moved. Each estimates a band of the photoelectron spectrum, without spin–orbit coupling, though beyond about 20 eV a real band often breaks up into satellites. Levels that DFT puts deeper than 40 eV only keep DFT's energies, and are marked so. A level's make-up is Löwdin's, in the free atoms' orbitals. Each spin has levels of its own, which only roughly stand for the ion's multiplets.", "dipole_and_polarisability": "ωB97M-V without its VV10 term, in PySCF, with all electrons in x2c-TZVPPall and diffuse functions. The polarisability is the electronic part alone, from the dipole in small static fields."}, "checks_against_measurements": ["On 13 measured peak cross sections of main-group molecules (etchants, CO2 and halides of Si, Ga, Ge and Sn), BEB on Hartree–Fock's levels is off by a mean of 1.54 Å² (20.6%), and it misses the limits that were set beforehand (20% in values, 50% in their differences, and 85% of those with the right sign). Its mean signed error is -9.8%, and its largest is 3.71 Å². Its differences between related molecules are 38% off, and 10 of the 11 that are clearly not zero have the right sign. On those 13, BEB on G₀W₀'s levels is off by 22.7%, and misses the limits too. On 7 more (alcohols, oxides of nitrogen and C2H2), which are too few to judge, the two are off by 12.5% and 20.6%, or 16.1% and 19.5% with a rough value for SiMe4.", "The rates, and the cross sections away from the peak, aren't checked.", "On 240 measured photoelectron bands up to 20 eV, of 50 small closed-shell molecules with no metal (matched in order), G₀W₀ is off by a mean of 0.24 eV (1.6%) and at most 1.0 eV, which passes the limit of 3% that was set beforehand. On 58 measured first bands of closed shells, many with heavy atoms, G₀W₀ is off by a mean of 0.15 eV (1.3%) and at most 0.5 eV, which passes the limit of 3% that was set beforehand. Radicals' aren't checked.", "On 16 measured polarisabilities (of hydrides, halides, three metallocenes and OsO4), ωB97M-V is off by a mean of 0.31 Å³ (3.6%), which passes the limit of 6% that was set beforehand, as do its trends. It had no case like this one, so this counts as unchecked."], "vertical_ionisation_energy_eV": {"ωB97M-V": 6.11, "PBE0-D3(BJ)": 6.07, "r²SCAN-D4": 6.1, "B2GP-PLYP-D3(BJ)": 6.01}, "Hartree–Fock_orbitals_[binding_eV,kinetic_eV,electrons]": [[6.6, 11.6, 1, "moved to the ionisation energy"], [9.7, 21.7, 1], [10.1, 35.6, 2], [10.3, 28.1, 1], [11.5, 29.4, 4], [11.7, 25.4, 1], [12.0, 23.9, 1], [12.5, 28.8, 2], [12.9, 33.1, 2], [14.3, 26.5, 10], [14.7, 25.2, 3], [15.1, 24.1, 6], [15.4, 23.3, 4], [15.8, 22.6, 2], [16.0, 21.9, 1], [16.9, 22.1, 1], [17.3, 20.0, 1], [18.0, 24.4, 2], [24.9, 32.9, 8], [25.9, 32.1, 2], [26.1, 28.5, 2], [29.5, 42.9, 2], [304.6, 435.9, 12], [422.1, 601.9, 2]], "BEB_cross_section_Å²": {"8 eV": 0.727, "10 eV": 1.4, "12 eV": 2.5, "15 eV": 5.25, "20 eV": 12.3, "30 eV": 21.7, "50 eV": 28.7, "70 eV": 29.8, "100 eV": 28.4, "200 eV": 21.8, "500 eV": 12.5, "1000 eV": 7.47}, "its_peak": {"eV": 68, "Å²": 29.8}, "BEB_rate_coefficient_for_Maxwellian_electrons_m³_per_s": {"kT = 2 eV": {"value": 2e-15, "with_the_methods'_highest_and_lowest_ionisation_energies": [2e-15, 2.1e-15]}, "kT = 3 eV": {"value": 9.9e-15, "with_the_methods'_highest_and_lowest_ionisation_energies": [9.9e-15, 1e-14]}, "kT = 5 eV": {"value": 4.9e-14, "with_the_methods'_highest_and_lowest_ionisation_energies": [4.9e-14, 5e-14]}, "kT = 10 eV": {"value": 2.3e-13, "with_the_methods'_highest_and_lowest_ionisation_energies": [2.3e-13, 2.3e-13]}}, "on_G₀W₀'s_levels": {"G₀W₀_levels_[binding_eV,kinetic_eV,electrons,make-up]": [[6.2, 11.9, 1, "93% Sn 5p"], [9.1, 36.4, 2, "52% N 2p, 32% C 2p"], [9.4, 27.8, 1, "29% N 2p, 24% Sn 5s"], [9.7, 30.9, 1, "32% N 2p, 27% C 2p"], [10.7, 30.2, 4, "68% C 2p"], [11.1, 24.2, 2, "48% C 2p"], [11.5, 29.2, 2, "42% C 2p, 26% N 2p"], [11.7, 34.0, 2, "38% C 2p, 34% N 2p"], [13.4, 27.0, 10, "56% C 2p, 37% H 1s"], [13.8, 25.3, 4, "56% C 2p, 30% H 1s"], [14.2, 24.2, 7, "58% C 2p, 33% H 1s"], [14.5, 23.2, 3, "57% C 2p, 30% H 1s"], [14.8, 22.1, 2, "56% C 2p, 25% H 1s"], [15.4, 20.2, 2, "31% N 2p, 25% Sn 5s"], [16.2, 24.5, 2, "32% N 2p, 32% C 2p"], [21.9, 33.8, 8, "51% C 2s, 38% H 1s"], [22.5, 33.6, 2, "45% C 2s, 32% H 1s"], [22.8, 28.5, 2, "48% C 2s, 32% H 1s"], [24.6, 41.7, 2, "55% N 2s"], [278.7, 435.5, 12, "99% C 1s", "DFT's"], [391.0, 601.4, 2, "100% N 1s", "DFT's"]], "BEB_cross_section_Å²": {"8 eV": 0.639, "10 eV": 1.47, "12 eV": 3.05, "15 eV": 6.94, "20 eV": 15.1, "30 eV": 25.6, "50 eV": 32.9, "70 eV": 33.6, "100 eV": 31.8, "200 eV": 24.2, "500 eV": 13.7, "1000 eV": 8.2}, "its_peak": {"eV": 64, "Å²": 33.7}, "BEB_rate_coefficient_for_Maxwellian_electrons_m³_per_s": {"kT = 2 eV": 2.2e-15, "kT = 3 eV": 1.2e-14, "kT = 5 eV": 5.9e-14, "kT = 10 eV": 2.7e-13}, "agreement": "Its first level, at 6.24 eV, is 3% above ωB97M-V's vertical ionisation energy without its spin–orbit shift. Its peak is 13% above that on Hartree–Fock's levels, and its rate at kT = 3 eV is 17% above theirs."}, "in_ωB97M-V": {"dipole_moment_D": 0.0, "mean_polarisability_Å³": 26.2}, "atoms_in_ωB97X-D3(BJ)_Å": "Sn 0.000 0.000 0.000; C -2.665 -1.286 1.755; Si -3.202 -0.539 0.121; C -4.681 0.553 0.493; C -3.728 -1.940 -1.006; N -1.911 0.381 -0.593; Si -2.178 1.615 -1.788; C -2.687 3.227 -0.982; C -0.618 1.934 -2.779; C -3.493 1.089 -3.019; H -1.886 -2.054 1.636; H -3.537 -1.762 2.234; H -2.282 -0.520 2.450; H -5.481 -0.055 0.948; H -4.412 1.343 1.212; H -5.100 1.036 -0.401; H -2.872 -2.601 -1.221; H -4.514 -2.549 -0.531; H -4.118 -1.570 -1.966; H -2.812 4.020 -1.737; H -1.916 3.559 -0.268; H -3.635 3.129 -0.433; H -0.853 2.631 -3.601; H -0.225 1.009 -3.232; H 0.184 2.383 -2.175; H -3.182 0.180 -3.558; H -3.638 1.887 -3.765; H -4.469 0.889 -2.552", "run_times": ["ωB97X-D3(BJ) relaxations of a neutral species, with its vibrations, and its single points in four functionals and with spin–orbit coupling, and its ions at that structure, its Hartree–Fock orbitals and its dipole in small fields, in PySCF (28 atoms): 3,200 s on 16 vCPUs (AMD EPYC).", "ωB97X-D3(BJ) single points of a neutral and its cation, with the neutral's Hartree–Fock orbitals and G0W0 levels, in PySCF (28 atoms): 839 s on 16 vCPUs (Intel Xeon)."]}